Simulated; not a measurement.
{"formula": "Cs2Mg(SCN)4·2H2O", "space_group": "C2/c", "property": "effective masses", "method": {"name": "r²SCAN+rVV10 without spin–orbit coupling or phonons, as the bare bands' conductivity masses, averaged over each edge's carriers at 300 K", "program": "The DFT code and BoltzTraP2 26.3.1", "known_error": "We have no test on bands as narrow as its holes', whose masses depend strongly on the functional, and whose real carriers often hop as small polarons, while in our tests the electrons' masses of 12 semiconductors were 8% off HSE06's."}, "notes": ["A carrier's mass is the harmonic mean over directions.", "The distance to the next band is the least at one k-point, among the states within 0.1 eV of the edge.", "A density-of-states mass gives the effective density of states at 300 K, and can lie under the conductivity mass where a band isn't parabolic.", "Values are capped at 50 mₑ. A heavier mass is only rough, and the interpolation's noise can make it far too light.", "Coordinates of k are in the reciprocal axes of the conventional cell.", "The remaining notes are on the crystal's structure and ground state.", "The gap in r²SCAN+rVV10 is typically 20 to 30% too narrow, by our tests."], "structure": {"cell": {"a": 15.512, "b": 11.355, "c": 11.187, "beta": 133.22}, "sites": [["Cs", "8f", 0.1472, 0.3679, 0.1597], ["Mg", "4a", 0, 0, 0], ["C", "8f", 0.0973, 0.2413, 0.4668], ["C", "8f", 0.2422, 0.1211, 0.117], ["O", "8f", 0.1078, 0.0525, 0.7471], ["N", "8f", 0.0553, 0.1512, 0.4578], ["N", "8f", 0.1484, 0.0911, 0.0616], ["H", "8f", 0.108, 0.1349, 0.772], ["H", "8f", 0.1119, 0.0067, 0.8238], ["S", "8f", 0.1267, 0.3417, 0.8045], ["S", "8f", 0.1523, 0.3674, 0.4817]], "relaxed_in": "r²SCAN+rVV10", "starting_structure": "a calculated one from the Materials Cloud three-dimensional crystals database, as copied in the data set Massive Atomic Diversity"}, "values": {"electron_mass_mₑ": 1.8, "electron_masses_by_direction_mₑ": {"at 7° from the normal to the bc plane": 1.1, "along b": 1.5, "at 7° from c": 12}, "electron_density_of_states_mass_mₑ": 3.5, "effective_density_of_conduction_states_at_300_K_per_cm3": 1.6e+20, "conduction_bottom_at": "zone-boundary point k = (0.5, 0.5, −0.5)", "distance_to_the_next_conduction_band_eV": 0.17, "hole_mass_mₑ": 21, "hole_masses_by_direction_mₑ": {"along b": 15, "at 4° from a": 15, "at 4° from the normal to the ab plane": "over 50"}, "hole_density_of_states_mass_mₑ": 17, "effective_density_of_valence_states_at_300_K_per_cm3": 1.7e+21, "valence_top_at": "zone-boundary point k = (0, 1, 0)", "distance_to_the_next_valence_band_eV": 0.0}, "ground_state": {"method": "r²SCAN+rVV10", "program": "dft", "energy_above_hull_meV_per_atom": 99, "magnetic_order": "none"}, "notes_on_the_results": {"notes": ["Holes, whose edge lies at the zone-boundary point k = (0, 1, 0): 15.2 mₑ along b, 15.4 at 4° from a and 68 at 4° from the normal to the ab plane, with a harmonic mean of 20.6. Their density-of-states mass, with all bands and valleys, is 16.9 mₑ. At the edge's own wavevector, the next band lies 0.02 eV lower. Among the states within 0.1 eV of the edge, that vertical distance falls to zero."]}, "run_times": {"this_property": ["r²SCAN+rVV10 single point with band energies, 7 runs (42 atoms, 16 k-points): from 9 s (bands at 1 k-point) to 98 s (bands at 320 k-points) on 16 vCPUs (AMD EPYC), summing to 6.5 min.", "BoltzTraP2, band interpolation and Boltzmann transport (42 atoms, 13 bands, 532 irreducible k-points): 13 s on 4 vCPUs (Intel Xeon).", "Together these used 1.7 vCPU-hours."]}}